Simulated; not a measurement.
{"formula": "Er2O2Se", "space_group": "P-3m1", "property": "Seebeck coefficient against doping and temperature", "of": {"carriers": "holes"}, "method": {"name": "Boltzmann equation at a constant relaxation time, on r²SCAN's bands with spin–orbit coupling", "program": "VASP 6.6.1 and BoltzTraP2 26.3.1", "known_error": "In our only tests with gaps over 1 eV in r²SCAN, on three oxides and TiCoSb, whose gaps reach 2.2 eV, it fell short of all 14 measured coefficients, typically by a third."}, "notes": ["The bands are VASP's, with its own PAW files, since our DFT code can't give spin–orbit coupling with the PAW files that we made to hold 4f in the core. So their gap without the coupling can differ from the ground state's.", "BoltzTraP2 interpolated the bands from 134 k-points that symmetry leaves distinct, and misses further points near the edges by about 1 meV.", "Each mass is that of one parabolic band with as many holes and the same conductivity or Seebeck coefficient.", "The values without an axis are for grains of all orientations side by side.", "While one sign of carrier conducts, the coefficient depends on how the relaxation time changes with energy, and not on its length. The second set of values has scattering in proportion to the density of states, which in doped crystals missed measurements by more, nearly always falling short, and sometimes had the wrong sign.", "Doping only moves the Fermi level in the static crystal's bands, which is crude at 10²¹ per cm³. Phonon drag and polarons are left out, and whether the crystal can be so doped or so heated isn't calculated.", "The remaining notes are on the crystal's structure and ground state.", "Er is calculated as trivalent, with its 4f electrons held in the core, so their moment and levels are left out. Its PAW file is pslibrary's, regenerated with an added f projector that was set by agreement with VASP.", "The gap in r²SCAN is usually too narrow, but the 4f levels that are left out, above all Pr's and Tb's, can really lie inside a wide gap, and make the real one narrower still."], "caution": "Some of these results are doubtful; see the notes after them.", "structure": {"cell": {"a": 3.779, "c": 6.724}, "sites": [["Er", "2d", "1/3", "2/3", 0.2918], ["O", "2d", "1/3", "2/3", 0.6253], ["Se", "1a", 0, 0, 0]], "relaxed_in": "r²SCAN", "starting_structure": "a measured one from the Crystallography Open Database"}, "values": {"net_doping_per_cm3": [1e+18, 1e+19, 1e+20, 1e+21], "seebeck_coefficient_microvolt_per_K": {"300 K": [485, 290, 124, 36], "600 K": [582, 385, 198, 72], "900 K": [641, 444, 252, 105]}, "seebeck_coefficient_with_scattering_by_density_of_states_microvolt_per_K": {"300 K": [418, 226, 75, 3], "600 K": [519, 323, 143, 27], "900 K": [577, 380, 191, 52]}, "seebeck_coefficient_by_axis_microvolt_per_K": {"a": {"300 K": [486, 292, 126, 36], "600 K": [584, 387, 199, 73], "900 K": [642, 445, 253, 105]}, "c": {"300 K": [460, 265, 93, 33], "600 K": [548, 351, 165, 61], "900 K": [608, 410, 221, 89]}}, "conductivity_over_relaxation_time_1e18_per_ohm_m_s": {"300 K": [0.041, 0.41, 3.8, 25], "600 K": [0.036, 0.36, 3.4, 26], "900 K": [0.032, 0.32, 3.1, 25]}, "conductivity_over_relaxation_time_by_axis_1e18_per_ohm_m_s": {"a": {"300 K": [0.059, 0.58, 5.4, 37], "600 K": [0.052, 0.51, 4.9, 37], "900 K": [0.047, 0.46, 4.5, 37]}, "c": {"300 K": [0.0064, 0.062, 0.47, 2.0], "600 K": [0.0044, 0.043, 0.37, 1.9], "900 K": [0.0033, 0.033, 0.3, 1.9]}}, "fermi_level_below_the_valence_band_top_eV": {"300 K": [-0.08, -0.02, 0.07, 0.31], "600 K": [-0.22, -0.1, 0.04, 0.3], "900 K": [-0.39, -0.21, -0.01, 0.28]}, "conductivity_mass_in_electron_masses": {"300 K": [0.68, 0.69, 0.75, 1.1], "600 K": [0.78, 0.79, 0.83, 1.1], "900 K": [0.88, 0.88, 0.91, 1.1]}, "seebeck_mass_in_electron_masses": {"300 K": [0.93, 0.94, 1.0, 1.2], "600 K": [1.0, 1.0, 1.0, 1.2], "900 K": [1.0, 1.1, 1.1, 1.3]}, "highest_power_factor_over_relaxation_time_1e10_W_per_m_K2_s": {"300 K": 5.8, "600 K": 14, "900 K": 28}, "doping_at_that_power_factor_per_cm3": {"300 K": 9e+19, "600 K": 2e+20, "900 K": 1e+21}, "seebeck_coefficient_at_that_power_factor_microvolt_per_K": {"300 K": 129, "600 K": 151, "900 K": 105}, "gap_of_these_bands_eV": 2.38}, "ground_state": {"method": "r²SCAN", "program": "our DFT code", "energy_above_hull_meV_per_atom": 0, "magnetic_order_without_4f_moments": "none"}, "notes_on_the_results": {"notes": ["The bands have a gap of 2.38 eV, against a gap of 2.55 eV without spin–orbit coupling. The 4f electrons of Er are held in the core. That leaves out their moments, which would scatter the carriers, and their levels, which may lie in the gap and trap them.", "Within 0.3 eV of their top, the valence bands have maxima at A (one valley) and at A (one valley, 0.29 eV lower). Valleys with a barrier of under 15 meV between them count as one.", "The highest power factor is sought among the dopings of 10¹⁷ to 10²¹ per cm³ that give the coefficient the carriers' own sign, and leave the Fermi level within 0.5 eV of the gap. At 900 K it is still rising at one of those limits.", "The remaining notes are on the crystal's structure and ground state.", "An estimate puts this formula's other structure higher. It rests on a stored DFT result in VASP's r²SCAN, shifted by a fit to the scale of our DFT code's r²SCAN. Only the shift depends on a structure that a learned potential relaxed."]}, "run_times": {"this_property": ["VASP, r²SCAN single point, 2 runs (5 atoms): 15 s (75 k-points, light settings) and 42 s (288 k-points) on 4 vCPUs (AMD EPYC).", "VASP, r²SCAN single point with band energies (5 atoms, 144 k-points, bands at 131 k-points): 99 s on 4 vCPUs (AMD EPYC).", "VASP, r²SCAN+SOC single point with band energies, 3 runs (5 atoms, 144 k-points): from 5.9 min (bands at 11 k-points) to 14 min (bands at 90 k-points) on 4 vCPUs (AMD EPYC), summing to 34 min.", "BoltzTraP2, band interpolation and Boltzmann transport (5 atoms, 6 bands, 134 irreducible k-points): 5 s on 4 vCPUs (AMD EPYC).", "BoltzTraP2, band interpolation and search for valleys (5 atoms, 6 bands, 134 irreducible k-points): 3 s on 4 vCPUs (AMD EPYC).", "Together these used 2.4 vCPU-hours."]}}